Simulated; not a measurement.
{"series": "Core levels after adsorption of PH3 on hydroxylated crystalline oxides", "what_changes": "the oxide", "about": "These values are gathered from the members' own records, and the series may have further members that aren't given here. A pair of members is compared in the methods that have both. The methods disagree on it if two put it in opposite orders, each by more than any stated margin, and it's otherwise too close to tell if one is within that margin. Signs are counted likewise. A percentage is null where the mean size is within the margin. Agreement between methods doesn't show that they're right.", "quantities": [{"quantity": "P 2p3/2 binding energy from the clean face's vacuum level, in eV", "methods_and_checks": ["Plane-wave PAW DFT in VASP 6.6.1, as the difference of total energies with and without a core hole, corrected on a surface for the hole's periodic images. Each functional takes the same structure, which r²SCAN+rVV10 in our DFT code relaxed, mostly from a learned potential's proposal. Each element's binding energies are tied to one measured line, so the functionals' agreement on their size shows little, and it's their changes between members that test them. The runs have a frozen core, and on our test molecules r²SCAN's 2p shifts of Al, Si, P and S were on average 6 to 7% larger than all-electron PySCF's, by up to 0.6 eV, and some metals' were off by as large a share or more. A small shift whose initial- and final-state parts nearly cancel can be off by a larger one. A member with unlike atoms of an element gives the sort that its note names. Unless the quantity names an element, that atom can be of another element from one member to the next, as the one that binds comes first. Outside metals each face has its own zero, its vacuum level, so a change of binding energy between faces includes that of their potentials, and spectra wouldn't show it as it stands. Members can differ in their site and coverage, and their own records have the known errors."], "members": [{"member": "hydroxylated wurtzite ZnO(0001), with 5.6 bridging OH per nm²", "note": "2p3/2 of P in PH3, bonded to 3 H, and to Zn of the surface; its own record has a doubt; its sort is unchecked against measurements", "r²SCAN": 135.22, "HSE06": 135.34, "PBEsol": 135.07}, {"member": "hydroxylated monoclinic ZrO₂(-111), with 4.5 bridging OH per nm²", "note": "2p3/2 of P in PH3, bonded to 3 H, and to Zr of the surface; its sort is unchecked against measurements", "r²SCAN": 136.18, "HSE06": 136.24, "PBEsol": 136.1}, {"member": "hydroxylated monoclinic HfO₂(-111), with 2.3 terminal OH and 2.3 bridging OH per nm²", "note": "2p3/2 of P in PH3, bonded to 3 H, and to Hf of the surface; its sort is unchecked against measurements", "r²SCAN": 136.38, "HSE06": 136.43, "PBEsol": 136.29}], "agreement": {"margin": 0.1, "all methods": {"on_each_member's_sign": {"agree": 3, "disagree": 0}, "on_each_pair's_order": {"agree": 3, "disagree": 0}}, "HSE06 against r²SCAN": {"on_each_member's_sign": {"agree": 3, "disagree": 0}, "on_each_pair's_order": {"agree": 3, "disagree": 0}, "mean_difference": 0.0767, "mean_absolute_difference_as_percent_of_the_mean_size": 0.1, "mean_absolute_difference_in_changes_between_members_as_percent_of_their_mean_size": 6.0}, "PBEsol against r²SCAN": {"on_each_member's_sign": {"agree": 3, "disagree": 0}, "on_each_pair's_order": {"agree": 3, "disagree": 0}, "mean_difference": -0.107, "mean_absolute_difference_as_percent_of_the_mean_size": 0.1, "mean_absolute_difference_in_changes_between_members_as_percent_of_their_mean_size": 6.0}}}, {"quantity": "shift from free PH3's P bonded to 3 H, in eV", "methods_and_checks": ["Plane-wave PAW DFT in VASP 6.6.1, as the difference of total energies with and without a core hole, corrected on a surface for the hole's periodic images. Each functional takes the same structure, which r²SCAN+rVV10 in our DFT code relaxed, mostly from a learned potential's proposal. Each element's binding energies are tied to one measured line, so the functionals' agreement on their size shows little, and it's their changes between members that test them. The runs have a frozen core, and on our test molecules r²SCAN's 2p shifts of Al, Si, P and S were on average 6 to 7% larger than all-electron PySCF's, by up to 0.6 eV, and some metals' were off by as large a share or more. A small shift whose initial- and final-state parts nearly cancel can be off by a larger one. A member with unlike atoms of an element gives the sort that its note names. Unless the quantity names an element, that atom can be of another element from one member to the next, as the one that binds comes first. Outside metals each face has its own zero, its vacuum level, so a change of binding energy between faces includes that of their potentials, and spectra wouldn't show it as it stands. Members can differ in their site and coverage, and their own records have the known errors."], "members": [{"member": "hydroxylated wurtzite ZnO(0001), with 5.6 bridging OH per nm²", "note": "2p3/2 of P in PH3, bonded to 3 H, and to Zn of the surface; counted from free PH3's P bonded to 3 H; its own record has a doubt; its sort is unchecked against measurements", "r²SCAN": -1.82, "HSE06": -1.7, "PBEsol": -1.97}, {"member": "hydroxylated monoclinic ZrO₂(-111), with 4.5 bridging OH per nm²", "note": "2p3/2 of P in PH3, bonded to 3 H, and to Zr of the surface; counted from free PH3's P bonded to 3 H; its sort is unchecked against measurements", "r²SCAN": -0.86, "HSE06": -0.8, "PBEsol": -0.94}, {"member": "hydroxylated monoclinic HfO₂(-111), with 2.3 terminal OH and 2.3 bridging OH per nm²", "note": "2p3/2 of P in PH3, bonded to 3 H, and to Hf of the surface; counted from free PH3's P bonded to 3 H; its sort is unchecked against measurements", "r²SCAN": -0.66, "HSE06": -0.61, "PBEsol": -0.75}], "agreement": {"margin": 0.1, "all methods": {"on_each_member's_sign": {"agree": 3, "disagree": 0}, "on_each_pair's_order": {"agree": 3, "disagree": 0}}, "HSE06 against r²SCAN": {"on_each_member's_sign": {"agree": 3, "disagree": 0}, "on_each_pair's_order": {"agree": 3, "disagree": 0}, "mean_difference": 0.0767, "mean_absolute_difference_as_percent_of_the_mean_size": 6.9, "mean_absolute_difference_in_changes_between_members_as_percent_of_their_mean_size": 6.0}, "PBEsol against r²SCAN": {"on_each_member's_sign": {"agree": 3, "disagree": 0}, "on_each_pair's_order": {"agree": 3, "disagree": 0}, "mean_difference": -0.107, "mean_absolute_difference_as_percent_of_the_mean_size": 9.6, "mean_absolute_difference_in_changes_between_members_as_percent_of_their_mean_size": 6.0}}}, {"quantity": "shift from the substrate's own line, of a surface atom that the species has changed, in eV", "methods_and_checks": ["Plane-wave PAW DFT in VASP 6.6.1, as the difference of total energies with and without a core hole, corrected on a surface for the hole's periodic images. Each functional takes the same structure, which r²SCAN+rVV10 in our DFT code relaxed, mostly from a learned potential's proposal. Each element's binding energies are tied to one measured line, so the functionals' agreement on their size shows little, and it's their changes between members that test them. The runs have a frozen core, and on our test molecules r²SCAN's 2p shifts of Al, Si, P and S were on average 6 to 7% larger than all-electron PySCF's, by up to 0.6 eV, and some metals' were off by as large a share or more. A small shift whose initial- and final-state parts nearly cancel can be off by a larger one. A member with unlike atoms of an element gives the sort that its note names. Unless the quantity names an element, that atom can be of another element from one member to the next, as the one that binds comes first. Outside metals each face has its own zero, its vacuum level, so a change of binding energy between faces includes that of their potentials, and spectra wouldn't show it as it stands. Members can differ in their site and coverage, and their own records have the known errors."], "members": [{"member": "hydroxylated wurtzite ZnO(0001), with 5.6 bridging OH per nm²", "note": "2p3/2 of surface Zn bonded to 3 O, and to P of the species; its own record has a doubt; its sort is unchecked against measurements. Its polar slab has a field that, by a PBEsol test of one ending, lowers the top's lines against the substrate's own by roughly 0.2 eV, which can be most of a shift.", "r²SCAN": 0.45, "HSE06": 0.5, "PBEsol": 0.42}, {"member": "hydroxylated monoclinic ZrO₂(-111), with 4.5 bridging OH per nm²", "note": "3d5/2 of surface Zr bonded to 6 O, and to P of the species; its sort is unchecked against measurements", "r²SCAN": -0.27, "HSE06": -0.29, "PBEsol": -0.25}, {"member": "hydroxylated monoclinic HfO₂(-111), with 2.3 terminal OH and 2.3 bridging OH per nm²", "note": "4f7/2 of surface Hf bonded to 6 O, and to P of the species; its sort is unchecked against measurements", "r²SCAN": 0.09, "HSE06": 0.09, "PBEsol": 0.09}], "agreement": {"margin": 0.1, "all methods": {"on_each_member's_sign": {"agree": 2, "disagree": 0, "too_close_to_tell": 1}, "on_each_pair's_order": {"agree": 3, "disagree": 0}}, "HSE06 against r²SCAN": {"on_each_member's_sign": {"agree": 2, "disagree": 0, "too_close_to_tell": 1}, "on_each_pair's_order": {"agree": 3, "disagree": 0}, "mean_difference": 0.01, "mean_absolute_difference_as_percent_of_the_mean_size": 8.6, "mean_absolute_difference_in_changes_between_members_as_percent_of_their_mean_size": 9.7}, "PBEsol against r²SCAN": {"on_each_member's_sign": {"agree": 2, "disagree": 0, "too_close_to_tell": 1}, "on_each_pair's_order": {"agree": 3, "disagree": 0}, "mean_difference": -0.00333, "mean_absolute_difference_as_percent_of_the_mean_size": 6.2, "mean_absolute_difference_in_changes_between_members_as_percent_of_their_mean_size": 6.9}}}]}